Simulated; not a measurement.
{"formula": "Sr3La2PuTe6", "space_group": "C2/m", "property": "band gap", "method": {"name": "HSE06, without phonons or spin–orbit coupling", "program": "dft", "known_error": "In our tests HSE06 left no gap in two magnets that are measured to have one of about 1 eV or more."}, "notes": ["The calculation keeps the crystal's symmetry, so it could miss a gap that needs orbitals or charges to order, or atoms to pair.", "The remaining notes are on the crystal's structure and ground state.", "A partly filled 5f shell has several states in r²SCAN, and a calculation can end in one that is up to 0.1 eV per atom above the lowest, with another gap and another ranking of the magnetic orders. In our tests, r²SCAN's volumes for metals with moments on plutonium ran from 6% too small to 10% too large.", "The ground state's moments on plutonium are the spins alone, without the orbital moments that spin–orbit coupling brings. The real moments on plutonium, and their order, may be quite different, and in many such metals they vanish.", "DFT can miss strong correlation in the 5f bands of plutonium, so the real states at the Fermi level may be quite different.", "r²SCAN+rVV10 can give a metal moments that are too large, or that the real one lacks, and can choose the wrong order."], "values": {"band_gap_eV": 0.0}, "structure": {"cell": {"a": 20.202, "b": 4.59, "c": 9.295, "beta": 104.11}, "sites": [["Sr", "2a", 0, 0, 0], ["Sr", "4i", 0.3331, 0, 0.6651], ["La", "4i", 0.3332, 0, 0.1647], ["Pu", "2c", 0, 0, 0.5], ["Te", "4i", 0.1644, 0, 0.5859], ["Te", "4i", 0.1673, 0, 0.0831], ["Te", "4i", 0.499, 0, 0.2559]], "relaxed_in": "r²SCAN+rVV10", "starting_structure": "a calculated one from the Alexandria database"}, "ground_state": {"method": "r²SCAN+rVV10", "program": "dft", "energy_above_hull_meV_per_atom": 38, "band_gap_eV": 0.0, "band_gap_with_spin_orbit_eV": 0.0, "magnetic_order": "antiferromagnetic"}, "run_times": {"this_property": ["HSE06 single point with band energies, 2 runs (24 atoms, 12 k-points, bands at 10 k-points, spin-polarised): 45 to 65 min each on 32 vCPUs (Intel Xeon).", "PBEsol+U single point (24 atoms, 5 k-points, spin-polarised): 33 s on 16 vCPUs (Intel Xeon).", "PBEsol+U single point, 2 runs (24 atoms, 5 k-points, spin-polarised): 38 s to 2.9 min each on 4 vCPUs (Intel Xeon).", "PBEsol+U search for the lowest filling of the orbitals (24 atoms, 5 k-points, spin-polarised, light settings): 21 min on 4 vCPUs (Intel Xeon).", "Together these used 60 vCPU-hours."]}}